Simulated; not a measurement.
{"formula": "Y4C2SeS", "space_group": "P-6m2", "property": "effective masses", "method": {"name": "r²SCAN without spin–orbit coupling or phonons, as the bare bands' conductivity masses, averaged over each edge's carriers at 300 K", "program": "The DFT code and BoltzTraP2 26.3.1"}, "notes": ["A carrier's mass is the harmonic mean over directions.", "The distance to the next band is the least at one k-point, among the states within 0.1 eV of the edge.", "Spin–orbit coupling splits a degenerate valence top, and can make the holes' density-of-states mass lighter."], "caution": "Some of these results are doubtful; see the notes after them.", "structure": {"cell": {"a": 3.738, "c": 13.078}, "sites": [["Y", "2g", 0, 0, 0.3564], ["Y", "2h", "1/3", "2/3", 0.1523], ["C", "2i", "2/3", "1/3", 0.2542], ["Se", "1a", 0, 0, 0], ["S", "1d", "1/3", "2/3", 0.5]], "relaxed_in": "r²SCAN", "starting_structure": "a calculated one from the Open Quantum Materials Database"}, "values": {"electron_mass_mₑ": 0.29, "electron_masses_by_direction_mₑ": {"in the ab plane": 0.22, "along c": 0.7}, "electron_density_of_states_mass_mₑ": 0.87, "effective_density_of_conduction_states_at_300_K_per_cm3": 2e+19, "conduction_bottom_at": "M", "distance_to_the_next_conduction_band_eV": 0.44, "hole_mass_mₑ": 0.48, "hole_masses_by_direction_mₑ": {"in the ab plane": 0.5, "along c": 0.45}, "hole_density_of_states_mass_mₑ": 0.73, "effective_density_of_valence_states_at_300_K_per_cm3": 1.6e+19, "valence_top_at": "Γ", "distance_to_the_next_valence_band_eV": 0.0}, "ground_state": {"method": "r²SCAN", "program": "dft", "energy_above_hull_meV_per_atom": 22, "magnetic_order": "none"}, "notes_on_the_results": {"notes": ["Two bands meet at the valence top, to within 5 meV.", "The gap of these bands, 0.25 eV, is well under HSE06's with spin–orbit coupling, 0.52, so a light band's mass is probably too light.", "The remaining notes are on the crystal's structure and ground state.", "In r²SCAN, a gap as narrow as this crystal's is often half the real one, or less."], "on_the_method": {"known_error": "These bands' gap is far from HSE06's, which our tests don't cover, and a light band's mass can then be off by a factor of two or more."}}, "run_times": {"this_property": ["r²SCAN single point with band energies, 4 runs (8 atoms, 243 k-points): from 13 s (bands at 48 k-points) to 20 s (bands at 123 k-points) on 4 vCPUs (AMD EPYC), summing to 61 s.", "r²SCAN single point with band energies, 2 runs (8 atoms, 243 k-points, bands at 320 k-points): 10 s each on 16 vCPUs (AMD EPYC).", "BoltzTraP2, band interpolation and Boltzmann transport (8 atoms, 4 bands, 299 irreducible k-points): 39 s on 4 vCPUs (AMD EPYC).", "Together these used 12 vCPU-minutes."]}}